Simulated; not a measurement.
{"material": "amorphous Ta₃₉Zr₃₂Hf₂₉ oxide", "family": "optical oxide films and glasses", "design": {"base": "Ta", "second": "Zr", "second_percent": 32, "third": "Hf", "third_percent": 29, "fourth": null, "fourth_percent": 0}, "nominal_atomic_percent": {"Hf": 9.08, "O": 68.7, "Ta": 12.21, "Zr": 10.02}, "method": "One cell of this glass, which learned potentials quenched from the melt and DFT then relaxed. One cell's values scatter about the glass's. Springs kept the hot anions from pairing. So fast a quench leaves more disorder than a real glass has, and the composition may really crystallise or unmix. VASP then calculated the cells in r²SCAN+rVV10 at one k-point, without spin. A cell counts as relaxed if no force is over 0.15 eV/Å. A learned potential proposes how the ions follow a strain or a field, and directions in which it slides are pinned. That can leave one cell's modulus a fifth too high. The moduli are Voigt's averages, an upper bound. Neighbours are counted within 1.32 times the cation's usual distance to its three nearest anions, and their means are over the cations. The mean bond length averages each kind of bond's median. The formation energy is from the elements' crystals and molecules, whose runs had their own cutoff and k-meshes, with no correction. The electrons' responses are plain r²SCAN's. The spectrum is of independent electrons on a finer mesh, with the empty bands raised by HSE06's shift. Tauc's line is fitted where α is 30,000 to 200,000 per cm, and no gap is given where it ends well below the cells' lowest transitions. The index is at 633 nm, from ε∞ in a finite field, with that spectrum's dispersion.", "check_against_measurements": {"summary": "Against measurements on dense films and bulk glasses of oxides and oxynitrides, this method's mean error, and its root-mean-square error in a change, were: density 1% low and 5% (45 cases); Young's modulus 18% low and 21% (29 cases); index 1% high and 3% (34 cases); dielectric constant κ 3% low and 37% (76 cases); Tauc gap 13% low and 23% (31 cases, and 1 with no value). Over amorphous materials of all sorts, they were 1% high and 2% for 50 bond lengths, and 1% high and 13% for 53 coordination numbers. No formation energy or thermal conductivity was compared.", "properties": {"density": {"bar": "met", "least_change_taken_as_resolved": "12%"}, "Young's modulus": {"bar": "missed, with an error in a change of 21% (23% among films), against a bar of 11% and 64% for predicting no change", "least_change_taken_as_resolved": "26%"}, "refractive index": {"bar": "missed, with an error in a change of 4.1% among films, against a bar of 3.5% and 19% for predicting no change", "least_change_taken_as_resolved": "7%"}, "dielectric constant κ": {"bar": "missed, with an error in a change of 37% (45% among films), against a bar of 15% and 90% for predicting no change", "least_change_taken_as_resolved": "57%"}, "Tauc gap": {"bar": "missed, with an error in a change of 23%, against a bar of 9% and 39% for predicting no change", "least_change_taken_as_resolved": "26%"}, "mean bond length": {"bar": "missed, with an error in a change of 2.7% among films, against a bar of 2% and 22% for predicting no change", "least_change_taken_as_resolved": "4%"}, "mean coordination number": {"bar": "missed, with an error in a change of 13% (15% among films), against a bar of 10% and 69% for predicting no change", "least_change_taken_as_resolved": "17%"}}}, "known_limit": "In the comparison with measurements, five of nine films with much La or Zr had a calculated κ of 1.6 to 1.8 times the measured one, though two of LaLuO₃ had a third too little. So a rise in κ that comes from adding either may not be real.", "atoms_in_the_cell": {"Hf": 9, "O": 68, "Ta": 12, "Zr": 10}, "density_g_per_cm3": 7.495, "youngs_modulus_gpa": 113.512, "mean_coordination": 6.258, "mean_bond_length_angstrom": 2.082, "formation_energy_ev_per_atom": -3.403, "bulk_modulus_gpa": 118.127, "shear_modulus_gpa": 42.36, "failures": [], "structure_from_the_learned_potential": {"cubic_cell_side_angstrom": 10.944, "positions_angstrom": {"Hf": [[0.344, 3.559, 3.558], [6.16, 0.271, 6.535], [8.655, 0.615, 4.041], [6.713, 5.213, 2.418], [8.147, 8.251, 7.506], [10.588, 1.286, 9.419], [3.019, 0.418, 0.525], [0.821, 3.848, 7.57], [3.355, 2.086, 5.481]], "O": [[1.213, 7.585, 5.922], [5.765, 2.325, 10.51], [10.912, 3.461, 9.725], [4.945, 0.898, 4.889], [9.411, 2.564, 4.068], [0.046, 3.478, 5.694], [3.703, 1.606, 7.419], [1.679, 1.989, 4.262], [2.883, 2.273, 1.424], [7.07, 9.802, 7.471], [0.239, 5.635, 7.359], [1.803, 10.222, 1.371], [4.379, 9.969, 6.931], [10.162, 0.194, 5.561], [4.811, 6.987, 9.118], [4.222, 3.381, 4.219], [2.229, 4.451, 3.105], [7.441, 7.505, 5.624], [8.387, 2.285, 10.305], [6.059, 5.547, 4.417], [10.136, 0.128, 0.251], [2.696, 4.083, 6.342], [7.831, 1.534, 5.751], [9.215, 10.768, 8.883], [1.514, 1.513, 10.484], [7.912, 4.69, 9.821], [5.21, 4.731, 6.521], [0.09, 3.444, 1.493], [9.691, 8.657, 0.576], [9.99, 2.501, 7.682], [5.516, 4.513, 9.101], [3.382, 4.656, 0.674], [8.516, 4.744, 5.253], [7.941, 6.728, 2.938], [5.707, 3.292, 2.062], [1.21, 5.724, 0.389], [8.046, 3.67, 1.682], [3.421, 10.363, 9.677], [1.074, 0.661, 8.139], [8.999, 9.732, 3.039], [7.285, 6.421, 7.783], [10.098, 8.497, 7.389], [2.395, 6.579, 8.518], [7.774, 8.265, 9.622], [7.078, 10.185, 4.813], [7.298, 10.856, 0.272], [2.628, 6.994, 3.894], [4.64, 0.206, 1.794], [2.186, 9.001, 7.691], [7.596, 3.807, 7.252], [4.466, 5.581, 2.678], [9.754, 7.904, 4.536], [1.003, 9.436, 3.922], [4.132, 9.407, 4.152], [9.431, 5.928, 0.778], [6.378, 8.916, 2.766], [6.297, 6.144, 0.784], [7.049, 0.916, 2.841], [10.212, 6.708, 9.307], [3.385, 7.799, 0.6], [2.32, 0.086, 5.813], [6.419, 1.598, 8.01], [0.043, 5.522, 3.873], [10.702, 0.653, 3.005], [3.957, 6.871, 6.249], [2.438, 3.938, 8.964], [1.09, 8.235, 9.882], [0.663, 7.663, 2.074]], "Ta": [[6.997, 5.441, 6.136], [7.897, 8.307, 3.857], [3.878, 3.635, 2.26], [9.044, 3.013, 6.037], [8.611, 9.912, 10.403], [0.761, 0.212, 4.628], [0.49, 7.297, 4.136], [0.607, 7.443, 7.972], [5.468, 10.467, 3.365], [10.772, 7.042, 0.115], [2.822, 10.921, 7.861], [6.846, 3.058, 9.096]], "Zr": [[3.143, 8.593, 5.715], [3.199, 8.152, 9.619], [10.863, 9.869, 1.863], [7.005, 1.888, 1.038], [6.643, 6.323, 9.832], [3.919, 5.41, 4.78], [2.671, 6.438, 1.792], [9.389, 4.029, 0.218], [3.88, 5.212, 8.062], [1.712, 3.544, 10.926]]}}, "structure_relaxed_by_dft": {"cubic_cell_side_angstrom": 10.858, "positions_angstrom": {"Hf": [[0.34, 3.523, 3.536], [6.041, 0.301, 6.522], [8.591, 0.6, 4.026], [6.689, 5.156, 2.412], [8.074, 8.207, 7.414], [10.506, 1.282, 9.324], [3.021, 0.425, 0.527], [0.815, 3.68, 7.523], [3.366, 2.094, 5.424]], "O": [[1.194, 7.453, 5.915], [5.656, 2.33, 10.423], [10.821, 3.399, 9.647], [4.929, 0.88, 4.788], [9.309, 2.546, 4.018], [0.031, 3.402, 5.649], [3.981, 1.471, 7.283], [1.699, 1.977, 4.204], [2.829, 2.256, 1.427], [6.975, 9.741, 7.43], [0.253, 5.497, 7.356], [1.835, 10.144, 1.419], [4.329, 9.812, 6.866], [10.075, 0.217, 5.561], [4.779, 6.958, 9.046], [4.238, 3.363, 4.184], [2.225, 4.43, 3.134], [7.324, 7.445, 5.578], [8.314, 2.234, 10.245], [5.99, 5.541, 4.362], [10.055, 0.141, 0.241], [2.673, 3.952, 6.311], [7.702, 1.519, 5.684], [9.211, 10.659, 8.758], [1.497, 1.451, 10.404], [7.875, 4.646, 9.735], [5.144, 4.665, 6.449], [0.098, 3.398, 1.486], [9.579, 8.6, 0.579], [9.808, 2.473, 7.647], [5.472, 4.498, 9.03], [3.357, 4.633, 0.648], [8.43, 4.722, 5.184], [7.924, 6.652, 2.928], [5.669, 3.25, 2.079], [1.175, 5.665, 0.413], [7.98, 3.599, 1.693], [3.402, 10.319, 9.59], [1.216, 1.086, 7.944], [8.952, 9.654, 2.999], [7.265, 6.366, 7.728], [10.025, 8.431, 7.322], [2.379, 6.555, 8.451], [7.723, 8.193, 9.531], [7.009, 10.071, 4.772], [7.183, 10.743, 0.23], [2.573, 6.953, 3.859], [4.68, 0.291, 1.739], [2.089, 9.021, 7.639], [7.487, 3.779, 7.183], [4.427, 5.557, 2.637], [9.659, 7.887, 4.579], [1.026, 9.345, 3.962], [4.072, 9.319, 4.066], [9.309, 5.87, 0.816], [6.343, 8.828, 2.679], [6.26, 6.084, 0.786], [7.016, 0.887, 2.821], [10.072, 6.622, 9.248], [3.366, 7.779, 0.591], [2.343, 0.115, 5.762], [6.507, 1.528, 8.015], [10.845, 5.473, 3.822], [10.627, 0.667, 2.991], [3.906, 6.82, 6.211], [2.432, 3.899, 8.904], [1.049, 8.154, 9.819], [0.623, 7.627, 2.067]], "Ta": [[6.917, 5.414, 6.082], [7.824, 8.249, 3.823], [3.851, 3.617, 2.236], [8.925, 2.986, 5.98], [8.536, 9.84, 10.289], [0.761, 0.229, 4.611], [0.461, 7.236, 4.132], [0.564, 7.319, 7.931], [5.44, 10.378, 3.324], [10.644, 6.983, 0.143], [2.826, 0.015, 7.777], [6.807, 3.04, 9.041]], "Zr": [[3.087, 8.54, 5.646], [3.179, 8.123, 9.519], [10.788, 9.803, 1.84], [6.886, 1.825, 1.031], [6.608, 6.294, 9.756], [3.875, 5.372, 4.73], [2.651, 6.416, 1.769], [9.31, 3.974, 0.243], [3.844, 5.174, 7.997], [1.705, 3.506, 10.834]]}}, "run_times": ["melt and quench on the learned potential PET-MAD-S 1.6 (with VASP's single points, to correct its pressure), 6 runs (99 atoms): 5,233 to 12,994 s each on 4 vCPUs (AMD EPYC, Intel Xeon).", "r²SCAN+rVV10 relaxation in VASP, 6 runs (99 atoms): 619 to 1,696 s each on 16 vCPUs (AMD EPYC, Intel Xeon).", "r²SCAN response to a field in VASP, 4 runs (99 atoms): 1,136 to 3,848 s each on 16 vCPUs (AMD EPYC, Intel Xeon).", "r²SCAN+rVV10 force constants in VASP, 4 runs (99 atoms): 466 to 996 s each on 16 vCPUs (AMD EPYC, Intel Xeon).", "r²SCAN+rVV10 elastic constants in VASP, 6 runs (99 atoms): 820 to 2,060 s each on 16 vCPUs (AMD EPYC, Intel Xeon).", "HSE06 levels in VASP, 4 runs (99 atoms): 171 to 573 s each on 16 vCPUs (AMD EPYC, Intel Xeon).", "r²SCAN optical spectrum in VASP, 4 runs (99 atoms): 877 to 1,386 s each on 16 vCPUs (AMD EPYC)."]}